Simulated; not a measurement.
{"formula": "KCu4(PO4)3", "space_group": "P-1", "property": "Bader charges", "method": {"name": "r²SCAN+U (U = 3 eV on Cu), with Bader's analysis of the density", "program": "our DFT code", "known_error": "In our tests on over 100 crystals, our DFT code's and VASP's mean charges of an element differed by 0.01 e in the median, and by about 0.3 e at most, in perchlorates, where our DFT code's match a calculation with all the electrons."}, "notes": ["Sites are numbered by element in the order of the structure's list, and are given only where an element's atoms differ by 0.05 e or more.", "A Bader charge is not an oxidation state: in a salt it's usually smaller, and in an alloy it also counts how the atoms share the space.", "Our own script averages the atoms' charges, and gives any maximum of the density on a bond between two like atoms of a non-metal or metalloid to those atoms.", "The remaining notes are on the crystal's structure and ground state.", "In our tests on ten oxides and oxychlorides of divalent Cu, the gap in r²SCAN with a U missed measured ones by 0.4 eV on average, and was from 1.0 too narrow to 0.4 too wide.", "r²SCAN+U can choose the wrong magnetic order, or give one to a crystal that really has none."], "structure": {"cell": {"a": 7.438, "b": 7.838, "c": 9.47, "alpha": 108.15, "beta": 112.87, "gamma": 92.72}, "sites": [["K", "2i", 0.1944, 0.3665, 0.1741], ["Cu", "2i", 0.1959, 0.8824, 0.2118], ["Cu", "2i", 0.2321, 0.9659, 0.5753], ["Cu", "2i", 0.2309, 0.6006, 0.596], ["Cu", "2i", 0.4744, 0.7077, 0.0522], ["P", "2i", 0.1159, 0.3539, 0.7507], ["P", "2i", 0.2015, 0.9505, 0.888], ["P", "2i", 0.4768, 0.2485, 0.5541], ["O", "2i", 0.0097, 0.6511, 0.1559], ["O", "2i", 0.0162, 0.0383, 0.1564], ["O", "2i", 0.0473, 0.4823, 0.6515], ["O", "2i", 0.0935, 0.1607, 0.6321], ["O", "2i", 0.2291, 0.8519, 0.7289], ["O", "2i", 0.25, 0.8255, 0.9929], ["O", "2i", 0.3186, 0.0711, 0.4472], ["O", "2i", 0.3363, 0.4388, 0.8737], ["O", "2i", 0.3402, 0.1366, 0.9821], ["O", "2i", 0.3661, 0.7545, 0.5174], ["O", "2i", 0.3879, 0.417, 0.5573], ["O", "2i", 0.4177, 0.7554, 0.2694]], "relaxed_in": "r²SCAN+U (U = 3 eV on Cu)", "starting_structure": "a measured one from the Crystallography Open Database"}, "values": {"mean_charges_e": {"K": 0.89, "Cu": 1.32, "P": 3.88, "O": -1.48}, "charges_of_unlike_sites_e": {"O1": -1.52, "O2": -1.49, "O3": -1.47, "O4": -1.5, "O5": -1.45, "O6": -1.46, "O7": -1.47, "O8": -1.47, "O9": -1.52, "O10": -1.46, "O11": -1.52, "O12": -1.48}, "mean_basin_volumes_Å3": {"K": 19.3, "Cu": 10.3, "P": 2.7, "O": 14.1}}, "ground_state": {"method": "r²SCAN+U", "program": "our DFT code", "energy_above_hull_meV_per_atom": 0, "magnetic_order": "ferrimagnetic"}, "notes_on_the_results": {"notes": ["The remaining notes are on the crystal's structure and ground state.", "Its opposed Cu moments are equal, as in an antiferromagnet, and it counts as ferrimagnetic only because no symmetry relates their sites."]}, "run_times": {"this_property": ["Our DFT code, r²SCAN+U single point with Bader charges (40 atoms, 96 k-points, spin-polarised): 3.0 min on 16 vCPUs (AMD EPYC)."]}}